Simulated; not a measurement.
{"series": "Capture at the levels of Tc_i in silicon", "what_changes": "the charge", "about": "These values are gathered from the members' own records, and the series may have further members that aren't given here. A pair of members is compared in the methods that have both. The methods disagree on it if two put it in opposite orders, each by more than any stated margin, and it's otherwise too close to tell if one is within that margin. Signs are counted likewise. A percentage is null where the mean size is within the margin. Agreement between methods doesn't show that they're right.", "quantities": [{"quantity": "the level above the valence band, in eV", "methods_and_checks": ["DFT, in supercells of 120 to 224 sites, with the screened hybrid HSE06, r²SCAN with 1/ε∞ of exact exchange (DD-r²SCAN), the middle-range hybrid HISS and plain r²SCAN. Each has its own band edges and its own curves, along the line between the two charges' minima. A small v is a vacancy. HSE06's levels passed their lab check, missing 55 measured ones, mostly in Si, Ge and GaN, by 0.13 eV on average (10% of the gap), while HISS's and r²SCAN's failed it. HSE06's differences within a host missed by 0.14 eV, nearly their own mean size, its only three in oxides were about 0.4 eV too shallow, and no gate oxide or silicon nitride was checked."], "members": [{"member": "(+1/0)", "HSE06": 0.62, "DD-r²SCAN": 0.56, "HISS": 0.81, "r²SCAN": 0.37}, {"member": "(0/-1)", "HSE06": 0.97, "DD-r²SCAN": 0.88, "HISS": 1.23, "r²SCAN": 0.65}], "agreement": {"margin": 0.03, "all methods": {"on_each_member's_sign": {"agree": 2, "disagree": 0}, "on_each_pair's_order": {"disagree": 0}}, "DD-r²SCAN against HSE06": {"on_each_member's_sign": {"agree": 2, "disagree": 0}, "on_each_pair's_order": {"disagree": 0}, "mean_difference": -0.075, "mean_absolute_difference_as_percent_of_the_mean_size": 9.4, "mean_absolute_difference_in_changes_between_members_as_percent_of_their_mean_size": 8.6}, "HISS against HSE06": {"on_each_member's_sign": {"agree": 2, "disagree": 0}, "on_each_pair's_order": {"disagree": 0}, "mean_difference": 0.225, "mean_absolute_difference_as_percent_of_the_mean_size": 28.3, "mean_absolute_difference_in_changes_between_members_as_percent_of_their_mean_size": 20.0}, "r²SCAN against HSE06": {"on_each_member's_sign": {"agree": 2, "disagree": 0}, "on_each_pair's_order": {"disagree": 0}, "mean_difference": -0.285, "mean_absolute_difference_as_percent_of_the_mean_size": 35.8, "mean_absolute_difference_in_changes_between_members_as_percent_of_their_mean_size": 20.0}}}, {"quantity": "the mean of the two charges' relaxation energies, in eV", "methods_and_checks": ["DFT, in supercells of 120 to 224 sites, with the screened hybrid HSE06, r²SCAN with 1/ε∞ of exact exchange (DD-r²SCAN), the middle-range hybrid HISS and plain r²SCAN. Each has its own band edges and its own curves, along the line between the two charges' minima. A small v is a vacancy. These missed their lab check: 20 in HSE06, mostly in GaN, were too large by 0.17 eV on average (53% of their mean), as an offset and not a factor, though changes within a host were good to 28%."], "members": [{"member": "(+1/0)", "HSE06": 0.02, "DD-r²SCAN": 0.02, "HISS": 0.02, "r²SCAN": 0.02}, {"member": "(0/-1)", "HSE06": 0.02, "DD-r²SCAN": 0.02, "HISS": 0.02, "r²SCAN": 0.02}], "agreement": {"margin": 0.03, "all methods": {"on_each_member's_sign": {"agree": 0, "disagree": 0, "too_close_to_tell": 2}, "on_each_pair's_order": {"agree": 0, "disagree": 0}}, "DD-r²SCAN against HSE06": {"on_each_member's_sign": {"agree": 0, "disagree": 0, "too_close_to_tell": 2}, "on_each_pair's_order": {"agree": 0, "disagree": 0}, "mean_difference": 0.0, "mean_absolute_difference_as_percent_of_the_mean_size": null, "mean_absolute_difference_in_changes_between_members_as_percent_of_their_mean_size": null}, "HISS against HSE06": {"on_each_member's_sign": {"agree": 0, "disagree": 0, "too_close_to_tell": 2}, "on_each_pair's_order": {"agree": 0, "disagree": 0}, "mean_difference": 0.0, "mean_absolute_difference_as_percent_of_the_mean_size": null, "mean_absolute_difference_in_changes_between_members_as_percent_of_their_mean_size": null}, "r²SCAN against HSE06": {"on_each_member's_sign": {"agree": 0, "disagree": 0, "too_close_to_tell": 2}, "on_each_pair's_order": {"agree": 0, "disagree": 0}, "mean_difference": 0.0, "mean_absolute_difference_as_percent_of_the_mean_size": null, "mean_absolute_difference_in_changes_between_members_as_percent_of_their_mean_size": null}}}, {"quantity": "the classical barrier to capturing an electron, in eV, where the level is in the gap and the curves give one under 2.5", "methods_and_checks": ["DFT, in supercells of 120 to 224 sites, with the screened hybrid HSE06, r²SCAN with 1/ε∞ of exact exchange (DD-r²SCAN), the middle-range hybrid HISS and plain r²SCAN. Each has its own band edges and its own curves, along the line between the two charges' minima. A small v is a vacancy. These missed their lab check: half of 16 in HSE06 were 0.12 to 2.3 eV where the measured activation energy is under 0.09, so a high one doesn't show that the real capture is slow."], "members": [{"member": "(+1/0)", "note": "HSE06's is over 2.5. r²SCAN's rests on an extended curve."}, {"member": "(0/-1)"}]}]}